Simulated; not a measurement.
{"formula": "BeP2N4", "space_group": "R-3", "property": "lattice thermal conductivity", "of": {"temperature_K": 300}, "method": {"name": "the phonons' Boltzmann equation with three-phonon, four-phonon and isotope scattering, and wave-like tunnelling between branches, on forces from r²SCAN", "program": "The DFT code, phono3py 4.13 and FourPhonon 1.3, with our own scripts for the force constants", "known_error": "In our test of r²SCAN near 300 K on 44 crystals that are bonded in three dimensions, it lay typically 13% above single crystals' measured values and 50% above polycrystals', and one in ten was off by a factor of 2."}, "notes": ["The conductivity is a mean over directions, for the perfect lattice as it is at 0 K, whether or not that survives to this temperature.", "The force constants were fitted to the forces in 48 randomly displaced supercells, with Born charges found by perturbation theory with r²SCAN.", "The strongest bonds set the cubic forces' share, which says little of a loosely held atom.", "The carriers' medians are weighted by the heat that each mode carries, and that of the free path needn't be the product of the other two. These medians follow whichever modes still carry the heat, so more scattering can raise them.", "Branches are counted from the lowest at each wavevector.", "The phonons' mesh has 135 wavevectors, and a listed mode's share of the heat is that of all its equivalent wavevectors together. The modes nearest Γ also stand for the longer waves that the mesh misses, so their shares, and those of the lowest frequencies, depend on the mesh.", "Tunnelling between branches is in the conductivity, and is left out of the shares of the heat and of the medians.", "The grains' walls are taken to scatter every phonon. The values by axis within one grain include tunnelling.", "The crystal is taken as perfectly ordered, and any mixing of its elements on one kind of site, as in a solid solution, would usually lower the conductivity, and greatly if their masses differ widely.", "An element's sites are numbered in the order in which the structure lists them.", "Wavevectors q are in the reciprocal axes of the conventional cell. After ≡ comes the shortest equivalent one.", "The remaining notes are on the crystal's structure and ground state.", "The gap in r²SCAN is typically 20 to 30% too narrow, by our tests."], "values": {"conductivity_W_per_m_K": 94, "conductivity_by_axis_W_per_m_K": {"a": 79, "b": 79, "c": 120}, "isotopically_pure_conductivity_W_per_m_K": 94, "conductivity_in_100_nm_grains_W_per_m_K": 26, "conductivity_by_axis_within_one_100_nm_grain_W_per_m_K": {"a": 20, "b": 20, "c": 38}, "frequency_below_which_heat_is_carried_in_100_nm_grains_cm-1": {"50%": 203, "90%": 425}, "percent_of_heat_by_the_lowest_three_branches_in_100_nm_grains": 48, "lattice_thermal_diffusivity_mm2_per_s": 42, "isochoric_heat_capacity_MJ_per_m3_K": 2.23, "heat_carriers": {"median_free_path_nm": 430, "median_speed_km_per_s": 6.3, "median_lifetime_ps": 52, "percent_of_heat_capacity_that_carries_half_the_heat": 0.88}, "frequency_below_which_heat_is_carried_cm-1": {"50%": 123, "90%": 252}, "percent_of_heat_by_frequency_cm-1": {"0 to 100": 33, "100 to 150": 37, "150 to 200": 10, "200 to 250": 10, "250 to 300": 3, "300 to 350": 2, "350 to 400": 2, "over 400": 3}, "percent_of_heat_by_branch": {"1": 31, "2": 29, "3": 19, "4": 3, "5": 2, "6": 3, "7 to 126": 13}, "modes_that_carry_the_most_heat": [{"branch": 1, "at": "q = (1/3, 0, 0)", "equivalent_wavevectors": 6, "frequency_cm-1": 63, "speed_km_per_s": 6.2, "lifetime_ps": 200, "percent_of_heat": 7.6}, {"branch": 2, "at": "q = (1/3, 0, 0)", "equivalent_wavevectors": 6, "frequency_cm-1": 66, "speed_km_per_s": 6.5, "lifetime_ps": 150, "percent_of_heat": 6.1}, {"branch": 3, "at": "q = (1/3, 0, 0)", "equivalent_wavevectors": 6, "frequency_cm-1": 114, "speed_km_per_s": 10, "lifetime_ps": 55, "percent_of_heat": 5.3}, {"branch": 1, "at": "q = (1/3, 0, 1/5)", "equivalent_wavevectors": 6, "frequency_cm-1": 82, "speed_km_per_s": 6.3, "lifetime_ps": 110, "percent_of_heat": 3.6}, {"branch": 1, "at": "q = (0, 1/3, 1/5)", "equivalent_wavevectors": 6, "frequency_cm-1": 83, "speed_km_per_s": 6.4, "lifetime_ps": 110, "percent_of_heat": 3.5}, {"branch": 3, "at": "q = (0, 1/3, 1/5)", "equivalent_wavevectors": 6, "frequency_cm-1": 141, "speed_km_per_s": 10, "lifetime_ps": 44, "percent_of_heat": 3.4}, {"branch": 3, "at": "q = (1/3, 0, 1/5)", "equivalent_wavevectors": 6, "frequency_cm-1": 141, "speed_km_per_s": 10, "lifetime_ps": 43, "percent_of_heat": 3.4}, {"branch": 2, "at": "q = (0, 0, 1/5)", "equivalent_wavevectors": 2, "frequency_cm-1": 51, "speed_km_per_s": 6.5, "lifetime_ps": 260, "percent_of_heat": 2.9}], "heat_capacity_weighted_anharmonic_linewidth_percent_of_frequency": 0.22, "cubic_forces_at_classical_thermal_displacements_percent_of_harmonic": 10, "four_phonon_percent_of_heat_carrying_phonons_scattering": 1, "tunnelling_percent_of_conductivity": 1}, "structure": {"cell": {"a": 12.703, "c": 8.348}, "sites": [["Be", "18f", 0.018, 0.2116, 0.2498], ["P", "18f", 0.0133, 0.2094, 0.9172], ["P", "18f", 0.0184, 0.2127, 0.5828], ["N", "18f", 0.0009, 0.6631, 0.7507], ["N", "18f", 0.0803, 0.2042, 0.7515], ["N", "18f", 0.0893, 0.2114, 0.0748], ["N", "18f", 0.0943, 0.2125, 0.4253]], "relaxed_in": "r²SCAN", "starting_structure": "a calculated one from the Materials Project"}, "ground_state": {"method": "r²SCAN", "program": "dft", "energy_above_hull_meV_per_atom": 0, "magnetic_order": "none"}, "notes_on_the_results": {"notes": ["The conductivity would be 1% higher without four-phonon scattering, and 1% lower in the relaxation-time approximation.", "Our own correction for the longest sound waves, which phono3py's mesh samples poorly, gives 19% of the conductivity.", "By the fitted force constants, the lowest optical mode at Γ is 200 cm⁻¹, moving the atoms mostly perpendicular to c, with 57% of its kinetic energy on N (17% on N2 and 16% on N4) and 39% on P (20% on P2 and 19% on P1); and the lowest mode of the waves that double the cell, at q = (0, 1/2, 1) ≡ (1/2, 1/2, 0), is 113 cm⁻¹, moving the atoms mostly perpendicular to c, with 49% of its kinetic energy on N (13% on N4 and 13% on N3) and 45% on P (22% on P2 and 22% on P1). A mode can be low because its atoms are heavy, so these shares needn't show which atom is held most loosely.", "A separate calculation of its harmonic spectrum, by frozen waves, found no imaginary mode at its own wavevectors."]}, "run_times": {"this_property": ["Drawing of randomly displaced supercells: 5 s on 4 vCPUs (AMD EPYC).", "r²SCAN single point, 52 runs: from 8 s (126 atoms, 2 k-points) to 54 s (210 atoms, 2×2×2 k-mesh) on 16 vCPUs (AMD EPYC), summing to 14 min.", "r²SCAN DFPT permittivity and Born charges with their ground state (42 atoms, 3×3×3 k-mesh, further k-points of its own for the field's response): 20 s on 16 vCPUs (AMD EPYC).", "phono3py and FourPhonon, phonon Boltzmann transport with three-phonon scattering and randomly sampled four-phonon processes, after a fit of force constants to given forces (42 atoms, 135 three-phonon q-points): 10 min on 16 vCPUs (AMD EPYC).", "Together these used 6.4 vCPU-hours."]}}